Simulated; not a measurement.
{"property": "hyperfine couplings of a paramagnetic defect, as ESR and ENDOR would see them", "host": "hafnon, HfSiO₄", "formula": "HfSiO4", "defect": "a vacancy of Hf", "symbol": "v_Hf", "charge": 2, "spin_S": "1", "method": "Every coupling is calculated by DFT, and not measured, in the plane-wave PAW program VASP 6.6.1 (a patched build), with the tensors as in Szász, Hornos, Marsman and Gali (Phys. Rev. B 88, 075202). Each is under its method's name: the screened hybrid HSE06; DD-PBE0, an unscreened hybrid with a share of 1/ε∞ = 0.269 of exact exchange (with ε∞ from r²SCAN in our DFT code); the meta-GGA r²SCAN; or the GGA PBEsol. With less exact exchange a trapped carrier tends to spread further. The cell has 180 sites, on r²SCAN's lattice from our DFT code, with the Γ point alone, a cutoff of 400 eV and the PAW files Hf_sv, O and Si_GW. The starting structure and the spin came from an earlier search over sites, shapes and spins, in r²SCAN and HSE06 in our DFT code. HSE06 relaxed it at that spin, aiming at forces under 0.05 eV/Å. Each method was then made self-consistent at that one structure and spin, from HSE06's orbitals. The contact term includes VASP's perturbative term for the core's polarisation at O, which VASP finds with a GGA's potential in every method. It leaves out the frozen core's polarisation at Hf and Si. No quadrupole coupling is given for Hf, as the field gradient there depends too much on the PAW file or on spin–orbit coupling. No zero-field splitting is given, since this method can't give one for spins on heavier atoms or on separate anions. The calculation is scalar-relativistic, with no spin–orbit coupling, and so has no g shift and no orbital term. It has no vibrations either. Nuclear spins, moments and abundances are from EasySpin's table, after Stone (IAEA INDC(NDS)-0658 and 0650).", "lab_check": "For nuclei other than transition-metal guests' own, the method passed its check against 73 measured couplings of 45 centres: HSE06's median error in a coupling's size was 7%, with 65 within 30%. DD-PBE0's was 7%, r²SCAN's 10% and PBEsol's 19%. HSE06's median error in 16 measured quadrupole couplings' sizes was 8%, and 58 of 71 centres had the point group of their source's model. Signs weren't checked, and many of the measured values were read from abstracts or from others' tables. Another 8 measured centres have no finished calculation.", "known_error": "In tests in HSE06 on a few centres, the largest coupling of the atom with the most spin changed by up to 7% in a cell twice as large (5 centres, in SiC, AlN, Si₃N₄ and HfO₂), by up to 3% with a higher cutoff and finer grids (9 centres), and by under 1% when relaxed further (10). In the first two of those tests, weaker couplings changed by up to 11% and 6%. All of those were at the Γ point. For five more centres in smaller cells of InGaZnO₄, In₂O₃ and ZnO, three of them at a mean-value point, the higher cutoff and finer grids changed none by over 4%. In narrower gaps the spin reaches further, and the errors are larger: for Se⁺ in Si, in PBEsol, 512 sites on a mesh changed the nearest Si's coupling by about 20%, and a weaker one by over a factor of two. Each PAW file was tested on a few small radicals or free ions, against all-electron X2C in PySCF in the same functional, with the coupling's operator by our own code. Each isotope below has VASP's error in a for the worst test with s-like spin, and for the worst with pure p or d spin, whose a comes from polarisation alone, where there was such a test. Those errors are percentages of the all-electron HSE06 value, and a positive one lies on the side away from zero. With p or d spin, much of r²SCAN's and PBEsol's difference from HSE06 in a is this error in the core's treatment, so b and the atoms' spins compare the functionals more fairly. The field gradients weren't tested in that way. Quadrupole couplings of B, Zn, Ga, Ge and In may be somewhat off. Searching 61 defects again, with three times the random moves, found a lower state at 7 of their 183 stable charges (4%).", "definitions": "Couplings are for H = S·A·I, with the state's whole spin S, and include the sign of the isotope's magnetic moment. The isotropic part a is the contact term. The axial part b is half of the dipolar principal value of largest size, so an axial tensor has a + 2b along its axis and a − b across it. At g = 2, 28.0 MHz splits a line by 1 mT. Vzz is the electric field gradient's principal value of largest size, and η is |Vxx − Vyy|/|Vzz|. In the methods other than HSE06, b and Vzz are from the principal values whose axes lie nearest to HSE06's. An atom's spin is the net spin, in electrons, of all the space that is nearer to it than to any other atom, so a vacancy's is shared among its neighbours. The parts by angular momentum are those within its PAW sphere, which misses much of a diffuse orbital and can take in some of a neighbour's. Places are in Å from the defect's middle. They and the axes are in the Cartesian frame of the primitive cell below. A small v is a vacancy.", "notes": ["The search left doubts about this state, such as whether the rearranged host holds its carrier as much as the defect does, or whether it's the lowest."], "structure_in_HSE06": {"in_words": "An 8-fold site of Hf is empty. Of the host's other atoms, these have drawn together: O–O from 2.83 to 1.46 Å and O–O from 2.83 to 1.46 Å. Of the host's other atoms, these have drawn apart: O–Hf from 2.26 to 3.22 Å.", "atoms_as_element_x_y_z_spin": ["O 1.53 0.45 1.00 0.01", "O -0.45 -1.55 -1.01 0.01", "O -0.10 2.08 -0.43 0.88", "O -2.09 0.10 0.43 0.88", "O 0.59 1.07 1.91 0.00", "O -1.07 -0.60 -1.92 0.00", "O 1.41 0.08 -2.03 0.01", "O -0.08 -1.42 2.03 0.01"]}, "spin_on_all_atoms_by_element": {"HSE06": {"Hf": -0.02, "O": 2.03, "Si": -0.01}, "DD-PBE0": {"Hf": -0.02, "O": 2.03, "Si": -0.01}, "r²SCAN": {"Hf": -0.02, "O": 2.04, "Si": -0.02}, "PBEsol": {"Hf": -0.02, "O": 2.04, "Si": -0.01}}, "isotopes": {"¹⁷O": {"I": "5/2", "γ/2π_MHz/T": -5.774, "Q_barn": -0.0256, "natural_abundance_percent": 0.038, "tests_on_radicals": {"with s-like spin": {"all_electron_a_in_HSE06_MHz": -275, "VASP's_error_percent": {"HSE06": 3, "r²SCAN": 15, "PBEsol": 6}}, "with pure p spin": {"all_electron_a_in_HSE06_MHz": -58.8, "VASP's_error_percent": {"HSE06": 5, "r²SCAN": 69, "PBEsol": 19}}, "VASP's_error_in_b_in_HSE06_percent": 2}}, "²⁹Si": {"I": "1/2", "γ/2π_MHz/T": -8.465, "natural_abundance_percent": 4.6832, "tests_on_radicals": {"with s-like spin": {"all_electron_a_in_HSE06_MHz": -416, "VASP's_error_percent": {"HSE06": 1, "r²SCAN": -5, "PBEsol": 2}}, "with pure p spin": {"all_electron_a_in_HSE06_MHz": -145, "VASP's_error_percent": {"HSE06": 3, "r²SCAN": -15, "PBEsol": 8}}, "VASP's_error_in_b_in_HSE06_percent": -1}}, "¹⁷⁷Hf": {"I": "7/2", "γ/2π_MHz/T": 1.728, "Q_barn": 3.37, "natural_abundance_percent": 18.6, "tests_on_radicals": {"with pure d spin": "none", "with s-like spin": {"all_electron_a_in_HSE06_MHz": 511, "VASP's_error_percent": {"HSE06": 10, "r²SCAN": 10, "PBEsol": 12}}, "VASP's_error_in_b_in_HSE06_percent": -7}}}, "about_the_shells": "No symmetry was imposed on the runs. The approximate point group has those of the crystal's operations that keep the nearby atoms within 0.07 Å (0.2 Å in a flexible network, if its bonds match), and the main spins and their couplings within 15%, in HSE06 or on a mesh if one was run. Spins and tensors are averaged over it, since the supercell and its k-point often have less symmetry than the defect. Where they split like nuclei by more than that, the group found is too low. A shell is the nuclei of one element that lie about as far from the defect's middle and whose principal values match within about 5% of the largest, by symmetry or by chance. Its values are their mean, and its place, neighbours and axis are those of one of them. Only the defect's own atoms, those with the most spin and the most strongly coupled are given, and none that lies nearly as close to the defect's image in the next cell. The values are for one frozen structure, whose spin can be gathered on fewer atoms than ESR finds. A real centre that hops or tunnels between like distortions shows their average, and one on another of the host's sites may differ.", "approximate_point_group": "C2", "shells": [{"nucleus": "¹⁷O", "count": 2, "role": "the one with the most spin in HSE06", "place_Å": "-2.09 0.10 0.43", "neighbours": "1 Si at 1.70 Å and 1 Hf at 2.34 Å", "spin_on_each_atom": {"HSE06": 0.876, "DD-PBE0": 0.885, "r²SCAN": 0.806, "PBEsol": 0.647}, "spin_in_its_sphere_in_HSE06": {"s": 0.012, "p": 0.697}, "isotropic_a_MHz": {"HSE06": -21.9, "DD-PBE0": -22.7, "r²SCAN": -45.9, "PBEsol": -10.1}, "core's_part_of_a_in_HSE06_MHz": 55.0, "axial_b_MHz": {"HSE06": -65.2, "DD-PBE0": -65.8, "r²SCAN": -60.7, "PBEsol": -47.2}, "principal_values_in_HSE06_MHz": [-152, 43.8, 42.7], "axis_of_b_in_HSE06": "-0.28 0.95 -0.13", "quadrupole_coupling_eQVzz/h_MHz": {"HSE06": -14.4, "DD-PBE0": -14.6, "r²SCAN": -13.0, "PBEsol": -9.4}, "η_in_HSE06": 0.34}, {"nucleus": "²⁹Si", "count": 2, "place_Å": "-3.38 0.00 1.53", "from_the_nearest_atom_with_the_most_spin_Å": 1.7, "neighbours": "4 O at 1.60 to 1.70 Å", "spin_on_each_atom": {"HSE06": -0.005, "DD-PBE0": -0.005, "r²SCAN": -0.009, "PBEsol": -0.006}, "spin_in_its_sphere_in_HSE06": {"s": -0.004, "p": -0.009, "d": 0.002}, "isotropic_a_MHz": {"HSE06": 15.8, "DD-PBE0": 15.9, "r²SCAN": 16.5, "PBEsol": 14.2}, "axial_b_MHz": {"HSE06": -0.57, "DD-PBE0": -0.56, "r²SCAN": -0.48, "PBEsol": -0.41}, "principal_values_in_HSE06_MHz": [16.7, 16.1, 14.7], "axis_of_b_in_HSE06": "-0.60 -0.21 0.77"}, {"nucleus": "¹⁷O", "count": 2, "place_Å": "-3.23 1.99 -1.04", "from_the_nearest_atom_with_the_most_spin_Å": 2.65, "neighbours": "1 Si at 1.63 Å and 2 Hf at 2.12 to 2.33 Å", "spin_on_each_atom": {"HSE06": 0.045, "DD-PBE0": 0.043, "r²SCAN": 0.058, "PBEsol": 0.068}, "spin_in_its_sphere_in_HSE06": {"s": 0.001, "p": 0.041}, "isotropic_a_MHz": {"HSE06": -4.6, "DD-PBE0": -4.69, "r²SCAN": -5.73, "PBEsol": -2.91}, "core's_part_of_a_in_HSE06_MHz": 3.36, "axial_b_MHz": {"HSE06": -4.09, "DD-PBE0": -3.91, "r²SCAN": -5.11, "PBEsol": -5.6}, "principal_values_in_HSE06_MHz": [-12.8, -0.82, -0.21], "axis_of_b_in_HSE06": "0.61 -0.59 0.53", "quadrupole_coupling_eQVzz/h_MHz": {"HSE06": 2.86, "DD-PBE0": 2.84, "r²SCAN": 2.69, "PBEsol": 2.66}, "η_in_HSE06": 0.85}, {"nucleus": "¹⁷⁷Hf", "count": 2, "place_Å": "0.06 3.36 1.53", "from_the_nearest_atom_with_the_most_spin_Å": 2.34, "neighbours": "8 O at 2.04 to 2.39 Å", "spin_on_each_atom": {"HSE06": -0.01, "DD-PBE0": -0.01, "r²SCAN": -0.01, "PBEsol": -0.009}, "spin_in_its_sphere_in_HSE06": {"p": -0.001, "d": -0.009}, "isotropic_a_MHz": {"HSE06": -6.33, "DD-PBE0": -6.33, "r²SCAN": -6.26, "PBEsol": -5.18}, "axial_b_MHz": {"HSE06": -0.27, "DD-PBE0": -0.27, "r²SCAN": -0.29, "PBEsol": -0.27}, "principal_values_in_HSE06_MHz": [-6.87, -6.15, -5.98], "axis_of_b_in_HSE06": "0.27 0.58 0.77"}, {"nucleus": "¹⁷O", "count": 2, "place_Å": "1.23 3.27 -2.55", "from_the_nearest_atom_with_the_most_spin_Å": 2.78, "neighbours": "1 Si at 1.60 Å and 2 Hf at 2.14 to 2.29 Å", "spin_on_each_atom": {"HSE06": 0.022, "DD-PBE0": 0.021, "r²SCAN": 0.034, "PBEsol": 0.046}, "spin_in_its_sphere_in_HSE06": {"p": 0.021}, "isotropic_a_MHz": {"HSE06": -0.73, "DD-PBE0": -0.77, "r²SCAN": -1.59, "PBEsol": -0.58}, "core's_part_of_a_in_HSE06_MHz": 1.73, "axial_b_MHz": {"HSE06": -2.23, "DD-PBE0": -2.11, "r²SCAN": -3.1, "PBEsol": -3.82}, "principal_values_in_HSE06_MHz": [-5.19, 1.54, 1.45], "axis_of_b_in_HSE06": "0.09 0.74 -0.66", "quadrupole_coupling_eQVzz/h_MHz": {"HSE06": -2.89, "DD-PBE0": -2.91, "r²SCAN": -2.57, "PBEsol": -2.22}, "η_in_HSE06": 0.8}, {"nucleus": "²⁹Si", "count": 1, "place_Å": "-3.26 3.24 0.01", "from_the_nearest_atom_with_the_most_spin_Å": 3.38, "neighbours": "4 O at 1.62 to 1.63 Å", "spin_on_each_atom": {"HSE06": -0.001, "DD-PBE0": -0.001, "r²SCAN": -0.001, "PBEsol": 0.0}, "spin_in_its_sphere_in_HSE06": {"p": -0.001, "d": 0.001}, "isotropic_a_MHz": {"HSE06": 1.66, "DD-PBE0": 1.6, "r²SCAN": 2.29, "PBEsol": 2.26}, "axial_b_MHz": {"HSE06": -0.29, "DD-PBE0": -0.3, "r²SCAN": -0.28, "PBEsol": -0.23}, "principal_values_in_HSE06_MHz": [2.01, 1.91, 1.08], "axis_of_b_in_HSE06": "0.71 -0.71 0.00"}, {"nucleus": "¹⁷⁷Hf", "count": 2, "place_Å": "-0.01 3.27 -4.48", "from_the_nearest_atom_with_the_most_spin_Å": 4.23, "neighbours": "8 O at 2.11 to 2.29 Å", "spin_on_each_atom": {"HSE06": 0.0, "DD-PBE0": 0.0, "r²SCAN": 0.0, "PBEsol": 0.0}, "isotropic_a_MHz": {"HSE06": -0.61, "DD-PBE0": -0.59, "r²SCAN": -0.67, "PBEsol": -0.79}, "axial_b_MHz": {"HSE06": 0.06, "DD-PBE0": 0.06, "r²SCAN": 0.07, "PBEsol": 0.09}, "principal_values_in_HSE06_MHz": [-0.7, -0.64, -0.48], "axis_of_b_in_HSE06": "0.99 0.04 -0.15"}, {"nucleus": "²⁹Si", "count": 2, "place_Å": "0.17 -0.08 -2.99", "from_the_nearest_atom_with_the_most_spin_Å": 3.37, "neighbours": "4 O at 1.57 to 1.72 Å", "spin_on_each_atom": {"HSE06": 0.0, "DD-PBE0": 0.0, "r²SCAN": 0.0, "PBEsol": -0.001}, "isotropic_a_MHz": {"HSE06": 0.35, "DD-PBE0": 0.32, "r²SCAN": 0.59, "PBEsol": 0.73}, "axial_b_MHz": {"HSE06": -0.21, "DD-PBE0": -0.21, "r²SCAN": -0.19, "PBEsol": -0.14}, "principal_values_in_HSE06_MHz": [0.6, 0.52, -0.08], "axis_of_b_in_HSE06": "-0.23 0.50 0.83"}], "agreement_between_methods": {"about": "Each is against HSE06. The overlap is 1 − Σ|s − s′|/Σ(|s| + |s′|) over all atoms, and is 1 where their spins are the same. The counts and the mean are over the shells above that have a principal value of 5 MHz or more in HSE06, and the mean is of the changes' sizes, in the principal value whose axis lies nearest to that of HSE06's largest. DD-PBE0 has nearly HSE06's share of exact exchange in this host, so their agreement is little test.", "DD-PBE0": {"overlap_of_the_atoms'_spins": 0.99, "shells_with_the_same_sign_of_a": "5 of 5", "same_strongest_shell": true, "mean_change_in_the_largest_principal_value_percent": 1}, "r²SCAN": {"overlap_of_the_atoms'_spins": 0.93, "shells_with_the_same_sign_of_a": "5 of 5", "same_strongest_shell": true, "mean_change_in_the_largest_principal_value_percent": 18}, "PBEsol": {"overlap_of_the_atoms'_spins": 0.78, "shells_with_the_same_sign_of_a": "5 of 5", "same_strongest_shell": true, "mean_change_in_the_largest_principal_value_percent": 26}}, "host_crystal": {"space_group": "I4_1/amd", "primitive_cell_Å": ["3.2906 3.2906 2.9854", "-3.2906 -3.2906 2.9854", "3.2906 -3.2906 -2.9854"], "supercell_matrix": [[3, 1, 1], [-1, 0, 2], [-2, -3, -2]], "nearest_image_Å": 13.7}, "run_times": ["a rough start in PBEsol or PBEsol+U, an HSE06 relaxation, and the couplings in HSE06 and then in the three other methods, in VASP (179 atoms): 14,063 s on 16 vCPUs (AMD EPYC)."]}